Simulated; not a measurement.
{"formula": "PuZr2N4", "space_group": "Cmcm", "property": "band gap", "method": {"name": "HSE06, without phonons or spin–orbit coupling", "program": "dft", "known_error": "In our tests HSE06 left no gap in two magnets that are measured to have one of about 1 eV or more."}, "notes": ["The calculation keeps the crystal's symmetry, so it could miss a gap that needs orbitals or charges to order, or atoms to pair.", "The remaining notes are on the crystal's structure and ground state.", "A partly filled 5f shell has several states in r²SCAN, and a calculation can end in one that is up to 0.1 eV per atom above the lowest, with another gap and another ranking of the magnetic orders. In our tests, r²SCAN's volumes for metals with moments on plutonium ran from 6% too small to 10% too large.", "The ground state's moments on plutonium are the spins alone, without the orbital moments that spin–orbit coupling brings. The real moments on plutonium, and their order, may be quite different, and in many such metals they vanish.", "DFT can miss strong correlation in the 5f bands of plutonium, so the real states at the Fermi level may be quite different.", "r²SCAN can give a metal moments that are too large, or that the real one lacks, and can choose the wrong order."], "caution": "The crystal's structure or ground state is in some doubt; see the notes after the results.", "values": {"band_gap_eV": 0.0}, "structure": {"cell": {"a": 3.225, "b": 10.655, "c": 10.561}, "sites": [["Pu", "4c", 0, 0.1096, 0.25], ["Zr", "8f", 0, 0.3665, 0.0678], ["N", "4a", 0, 0, 0], ["N", "4c", 0, 0.4658, 0.25], ["N", "8f", 0, 0.2679, 0.6162]], "relaxed_in": "r²SCAN", "starting_structure": "a calculated one from the Alexandria database"}, "ground_state": {"method": "r²SCAN", "program": "dft", "energy_above_hull_meV_per_atom": 0, "band_gap_eV": 0.0, "band_gap_with_spin_orbit_eV": 0.0, "magnetic_order": "antiferromagnetic"}, "notes_on_the_results": {"notes": ["The valence and conduction bands overlap, by at least 0.07 eV.", "The remaining notes are on the crystal's structure and ground state.", "In its magnetic order, a distortion shifts atoms by up to 0.02 Å, which is averaged out in the structure that is given.", "The ground state's bands, in r²SCAN, touch or overlap only slightly, and that functional can close a real gap."]}, "run_times": {"this_property": ["HSE06 single point with band energies (28 atoms, 54 k-points, bands at 6 k-points, spin-polarised): 48 min on 32 vCPUs (Intel Xeon).", "PBEsol+U single point, 2 runs (28 atoms, 12 k-points, spin-polarised): 36 to 47 s each on 4 vCPUs (Intel Xeon).", "PBEsol+U search for the lowest filling of the orbitals (28 atoms, 12 k-points, spin-polarised, light settings): 4.7 min on 4 vCPUs (Intel Xeon).", "HSE06 single point (28 atoms, 54 k-points, spin-polarised): 84 min on 32 vCPUs (Intel Xeon).", "Together these used 71 vCPU-hours."]}}